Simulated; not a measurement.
{"formula": "CuInVO5", "space_group": "P2_1/c", "property": "magnetic ground state among collinear orders", "method": {"name": "r²SCAN", "program": "dft", "known_error": "On insulators without a U in our tests, it told rightly whether a magnet has a net moment or is an antiferromagnet in 124 of 135, missed measured ordered moments by 0.4 μB on average, and gave an order to 9 of 22 that really have none. Its competing phases and elements may have used any of our builds. Put on one zero, their energies agreed within 0.13 meV per atom in nine of ten, but about one magnetic run in fifty ended in another state."}, "notes": ["The moments are spins alone, and a site's is that within a sphere whose radius is about 0.4 of its atom's shortest bond.", "A label such as Cu1 counts that element's sites, in the structure's order."], "caution": "Some of these results are doubtful; see the notes after them.", "values": {"magnetic_order": "antiferromagnetic", "kind_of_order_is_decided_in_this_method": true, "net_moment_μB_per_formula_unit": 0.0, "site_moments_μB": {"Cu1": [0.67, -0.67], "Cu2": [0.67, -0.67], "O2": [0.05, -0.05], "O4": [0.04, -0.04], "O5": [0.05, -0.05], "O6": [0.05, -0.05], "O7": [0.2, -0.2], "O8": [0.09, -0.09]}, "list_of_orders": [{"order": "the ground state's order (spins opposed in none of the Cu1–Cu2 pairs at 3.12 Å, all of the Cu1–Cu1 pairs at 3.18 Å, none of the Cu1–Cu2 pairs at 4.68 Å and all of the Cu2–Cu2 pairs at 5.51 Å)", "energy_meV_per_magnetic_atom": -2.5}, {"order": "spins opposed in none of the Cu1–Cu2 pairs at 3.12 Å, all of the Cu1–Cu1 pairs at 3.18 Å, none of the Cu1–Cu2 pairs at 4.68 Å and none of the Cu2–Cu2 pairs at 5.51 Å", "energy_meV_per_magnetic_atom": -2.2}, {"order": "spins opposed in none of the Cu1–Cu2 pairs at 3.12 Å, all of the Cu1–Cu1 pairs at 3.18 Å, all of the Cu1–Cu2 pairs at 4.68 Å and all of the Cu2–Cu2 pairs at 5.51 Å", "energy_meV_per_magnetic_atom": -1.5}, {"order": "parallel spins", "energy_meV_per_magnetic_atom": 0}, {"order": "spins opposed in all of the Cu1–Cu2 pairs at 3.12 Å, all of the Cu1–Cu1 pairs at 3.18 Å, none of the Cu1–Cu2 pairs at 4.68 Å and none of the Cu2–Cu2 pairs at 5.51 Å", "energy_meV_per_magnetic_atom": 1.6}]}, "structure": {"cell": {"a": 8.783, "b": 6.163, "c": 15.288, "beta": 106.54}, "sites": [["Cu", "4e", 0.0669, 0.1461, 0.4333], ["Cu", "4e", 0.2859, 0.1121, 0.8363], ["In", "4e", 0.2971, 0.6111, 0.8483], ["In", "4e", 0.3755, 0.1202, 0.0455], ["V", "4e", 0.0695, 0.152, 0.1474], ["V", "4e", 0.323, 0.6259, 0.1464], ["O", "4e", 0.0285, 0.0754, 0.8509], ["O", "4e", 0.056, 0.6277, 0.8571], ["O", "4e", 0.1381, 0.1557, 0.0518], ["O", "4e", 0.1492, 0.6165, 0.0634], ["O", "4e", 0.231, 0.1522, 0.2472], ["O", "4e", 0.2803, 0.6241, 0.2511], ["O", "4e", 0.2857, 0.1695, 0.4295], ["O", "4e", 0.3712, 0.6054, 0.4334], ["O", "4e", 0.4177, 0.6396, 0.6415], ["O", "4e", 0.4467, 0.0893, 0.6335]], "relaxed_in": "r²SCAN", "starting_structure": "a calculated one from the Materials Project"}, "ground_state": {"method": "r²SCAN", "program": "dft", "energy_above_hull_meV_per_atom": 9}, "notes_on_the_results": {"notes": ["By their coarse meshes of k-points, the list's energies can be several meV off.", "Spins are parallel out to 3.12 Å, and opposed in all of the Cu1–Cu1 pairs at 3.18 Å.", "This is the lowest state found from 55 collinear starts. The list's distances and energies, per Cu, are from rougher runs with fewer k-points, on the structure relaxed from parallel spins. With the full k-points, and relaxed only where that promised a gain, this state lies 2.5 meV per Cu below parallel spins. Relaxing this order promised next to no gain, so its structure is the one to which the parallel start relaxed. The list leaves out further states, from −1.3 up.", "Without a U, the gap in r²SCAN of a compound with moments on an open d shell can be several times too narrow."]}}